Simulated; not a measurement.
{"formula": "Fe3O2F4", "space_group": "Cmmm", "property": "refractive index and optical absorption", "method": {"name": "r²SCAN+U by independent particles, moved to HSE06's gap, without excitons, local fields, phonons or spin–orbit coupling", "program": "dft", "known_error": "We have no test on magnets, and in our tests on 54 other crystals with direct gaps over 1.2 eV, it missed the refractive index measured below the gap by 3% on average."}, "notes": ["In a magnet one shift for all transitions is crude, and those within an ion's own shell, which colour many such crystals, are missing.", "The onsets share the error of HSE06's gap. In our tests on 44 magnetic insulators of 3d metals, HSE06 missed the measured gap, mostly an edge of absorption, by 0.7 eV on average, and was usually too wide.", "Coordinates of k are in the reciprocal axes of the conventional cell.", "The remaining notes are on the crystal's structure and ground state.", "In our tests on five chlorides and bromides, the gap in r²SCAN with a U was up to 1.5 eV too narrow. We have tested no fluoride, whose gap may be several eV too narrow.", "r²SCAN+U can choose the wrong magnetic order, or give one to a crystal that really has none."], "caution": "Some of these results are doubtful; see the notes after them.", "values": {"refractive_index_at_long_wavelengths": 1.92, "electronic_permittivity": 3.67, "refractive_index_at_589_nm": 2.03, "refractive_index_at_589_nm_by_polarisation": {"along a": 2.16, "along b": 1.85, "along c": 2.07}, "birefringence_at_long_wavelengths": 0.193, "birefringence_at_589_nm": 0.306, "abbe_number": null, "onset_of_direct_absorption_at_1_per_μm_eV": 2.52, "onset_above_band_gap_eV": 1.1, "onset_of_direct_absorption_at_10_per_μm_eV": 3.66, "direct_absorption_at_589_nm_per_μm": 0.0086, "efficiency_of_an_ideal_solar_cell_0.5_μm_thick_by_direct_absorption_percent": 5.8}, "structure": {"cell": {"a": 6.524, "b": 20.107, "c": 3.083}, "sites": [["Fe", "2a", 0, 0, 0], ["Fe", "2c", 0.5, 0, 0.5], ["Fe", "4i", 0, 0.325, 0], ["Fe", "4j", 0, 0.1725, 0.5], ["O", "4g", 0.2965, 0, 0], ["O", "4j", 0, 0.2684, 0.5], ["F", "4j", 0, 0.0672, 0.5], ["F", "4j", 0, 0.3964, 0.5], ["F", "8p", 0.2065, 0.1594, 0]], "relaxed_in": "r²SCAN+U (U = 2.5 eV on Fe)", "starting_structure": "a calculated one from the Materials Project"}, "ground_state": {"method": "r²SCAN+U", "program": "dft", "energy_above_hull_meV_per_atom": 58, "magnetic_order": "ferrimagnetic"}, "notes_on_the_results": {"notes": ["Every transition is moved up by 0.90 eV, which makes the least direct gap 1.96 eV, as in HSE06. The band gap in HSE06 is 1.42 eV, and without a phonon or the flip of a spin nothing is absorbed between the two.", "The transition across r²SCAN+U's least direct gap, at the zone-boundary point k = (0.5, 0.5, 0), is forbidden or nearly so: its Kane energy 2|p|²/m is under 0.01 eV. The first transition at that point whose mean Kane energy is 1 eV or more lies 1.82 eV higher.", "Direct absorption that is under 1 per μm, but can still matter in a thick piece, begins at the least direct gap of 1.96 eV.", "Some polarisation reaches 1 per μm at 2.50 eV, and at 3.63 eV all of them do, a spread of 1.13 eV. By axis, it is first reached at 2.50 eV along a, 3.63 eV along b and 3.30 eV along c.", "Up to 9 eV, the mean ε₂, smoothed by 0.1 eV, has 5 peaks, of which the lowest in energy and the most prominent are 0.48 at 2.7 eV, 4.4 at 3.8 eV, 3.2 at 4.7 eV and 2.2 at 6.8 eV.", "Light of 589 nm lies above the direct gap, so the index there is the real part of a complex one, which we haven't tested and which can change fast with the wavelength. The mean index rises by 0.2003 from 656 to 486 nm, for an Abbe number of 5.1, which doesn't count, since the crystal absorbs at or near those wavelengths.", "Sunlight (AM1.5G) offers 32.1 mA/cm² above the band gap of 1.42 eV, of which a film 500 nm thick on a mirror, with no reflection at its front, absorbs 5.9 by direct transitions. With only the radiative loss of a perfect absorber with that gap, a film's efficiency would be 5.8%.", "The remaining notes are on the crystal's structure and ground state.", "Another structure of this formula, one from the Materials Project in space group C2, lies 22 meV per atom below the crystal."]}, "run_times": {"this_property": ["HSE06 single point with band energies (18 atoms, 49 k-points, bands at 7 k-points, spin-polarised): 82 s on 16 vCPUs (Intel Xeon).", "r²SCAN+U single point with independent-particle optics (18 atoms, 192 k-points, 48-point k-mesh for the optics, 167 bands, k·p interpolation between the k-points, spin-polarised): 80 s on 16 vCPUs (Intel Xeon).", "r²SCAN+U single point with independent-particle optics (18 atoms, 192 k-points, 1 k-point for the optics, 53 empty bands, spin-polarised): 47 s on 16 vCPUs (Intel Xeon).", "Together these used 56 vCPU-minutes."]}}